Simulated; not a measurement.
{"material": "amorphous Y₀.₉Sc₀.₁O₁.₅ on 4H-SiC", "family": "amorphous insulators on GaN and silicon carbide", "design": {"channel": "4H-SiC", "host": "Y", "guest": "Sc", "share": 0.1, "nitrogen": 0}, "what": "one periodic stack of partly crystallised Y₀.₉Sc₀.₁O₁.₅ and 4H-SiC(0001), with two interfaces", "formula": "Sc4Y34C120H24O69Si120", "method": "Quenched from the melt with the learned potential PET-MAD, and partly relaxed in r²SCAN with the channel's inner planes held. The barriers use this stack's line-up, HSE06 edges for the channel, and dielectric-dependent PBE0 edges for the vibrating glass. The channel is two mirrored halves, whose backs are capped with hydrogen and face each other across a gap.", "check_against_measurements": {"summary": "Barriers for holes were compared with 18 photoemission values from three groups, mostly of simple oxides on GaN. A change of insulator within one group's values was 0.63 eV off, against 1.03 eV for predicting no change, but among the metal oxides alone it was hardly better than predicting no change. Barriers for electrons failed the same check (1.6 eV off, no better than no change), and oxynitrides, the interface's own dipole and the other properties are unchecked.", "properties": {"barrier for holes": {"bar": "missed, with an error in a change of 0.63 eV, where 0.5 was allowed and predicting no change gives 1.03", "least_change_taken_as_resolved": "0.65 eV"}}, "failed": {"barrier for electrons": "an error in a change of 1.63 eV, against a bar of 0.50 and 1.60 for predicting no change"}}, "known_limit": "Against 12 measured cases on GaN and SiC, ten of this method's conduction edges were within about 0.8 eV, as often high as low. MgO's was about 3 eV too low, and that of an oxide of Al and Ti 1.5 eV too high. So a change in the barrier for electrons between insulators was no better than predicting none.", "caveats": ["By our own rule, a cell is partly crystallised if its cations' strongest Bragg peak is over half a perfect crystal's. Glassy ones have 0.15 to 0.4 of it, and some lie between.", "The hybrid's gaps of these glasses can miss those of real films by about 2 eV either way. Silica's is 9.9 eV against a measured 8.9 (Afanas'ev and Stesmans, 2000), and MgO's barriers on GaN are 2.3 eV for holes and 0.1 for electrons, against a measured 1.2 and 2.8 (Supardan and colleagues, 2019)."], "quench_ps": 13.8, "partly_crystallised": true, "strongest_bragg_peak_of_the_cations": 0.771, "barriers_ev": {"electrons": -0.0, "holes": 2.516}, "r2scan_gap_at_one_k_point_ev": 2.896, "largest_force_left_ev_angstrom": 0.163, "structure_from_learned_potential": {"lattice_angstrom": [[9.228, 5.328, 0.0], [-9.228, 5.328, 0.0], [0.0, 0.0, 45.11]], "sites_fractional": [["Si", 0.0002, 0.4999, 0.6075], ["Si", 0.1673, 0.835, 0.6086], ["Si", 0.0033, 0.0035, 0.6071], ["Si", 0.1692, 0.3316, 0.6082], ["Si", 0.3345, 0.6687, 0.6108], ["Si", 0.3342, 0.1664, 0.6068], ["Si", 0.502, 0.5014, 0.6086], ["Si", 0.6695, 0.8365, 0.6086], ["Si", 0.5047, 0.0051, 0.6083], ["Si", 0.6707, 0.3393, 0.607], ["Si", 0.8387, 0.6692, 0.607], ["Si", 0.8346, 0.1703, 0.6062], ["C", 0.1688, 0.6678, 0.595], ["C", 0.336, 0.0004, 0.594], ["C", 0.169, 0.1676, 0.593], ["C", 0.335, 0.5025, 0.5952], ["C", 0.5017, 0.8349, 0.5952], ["C", 0.5012, 0.3352, 0.5937], ["C", 0.6691, 0.6693, 0.5947], ["C", 0.8343, 0.0016, 0.5938], ["C", 0.6681, 0.1704, 0.5933], ["C", 0.8365, 0.503, 0.5928], ["C", 0.0026, 0.8365, 0.5934], ["C", 0.0035, 0.3348, 0.5935], ["Si", 0.1674, 0.6669, 0.5525], ["Si", 0.3338, 0.9998, 0.552], ["Si", 0.167, 0.1668, 0.5515], ["Si", 0.3334, 0.5007, 0.5525], ["Si", 0.4999, 0.8332, 0.5525], ["Si", 0.5, 0.3338, 0.5518], ["Si", 0.6668, 0.6672, 0.5522], ["Si", 0.8331, 0.9998, 0.5517], ["Si", 0.6665, 0.1672, 0.5516], ["Si", 0.834, 0.5006, 0.5514], ["Si", 0.0007, 0.8339, 0.5517], ["Si", 0.0009, 0.3338, 0.5517], ["C", 0.1667, 0.5, 0.5378], ["C", 0.3333, 0.8333, 0.5378], ["C", 0.1667, 1.0, 0.5378], ["C", 0.3333, 0.3333, 0.5378], ["C", 0.5, 0.6667, 0.5378], ["C", 0.5, 0.1667, 0.5378], ["C", 0.6667, 0.5, 0.5378], ["C", 0.8333, 0.8333, 0.5378], ["C", 0.6667, 1.0, 0.5378], ["C", 0.8333, 0.3333, 0.5378], ["C", 0.0, 0.6667, 0.5378], ["C", 0.0, 0.1667, 0.5378], ["Si", 0.1667, 0.5, 0.4959], ["Si", 0.3333, 0.8333, 0.4959], ["Si", 0.1667, 1.0, 0.4959], ["Si", 0.3333, 0.3333, 0.4959], ["Si", 0.5, 0.6667, 0.4959], ["Si", 0.5, 0.1667, 0.4959], ["Si", 0.6667, 0.5, 0.4959], ["Si", 0.8333, 0.8333, 0.4959], ["Si", 0.6667, 1.0, 0.4959], ["Si", 0.8333, 0.3333, 0.4959], ["Si", 0.0, 0.6667, 0.4959], ["Si", 0.0, 0.1667, 0.4959], ["C", 0.1667, 0.6667, 0.4819], ["C", 0.3333, 0.0, 0.4819], ["C", 0.1667, 0.1667, 0.4819], ["C", 0.3333, 0.5, 0.4819], ["C", 0.5, 0.8333, 0.4819], ["C", 0.5, 0.3333, 0.4819], ["C", 0.6667, 0.6667, 0.4819], ["C", 0.8333, 0.0, 0.4819], ["C", 0.6667, 0.1667, 0.4819], ["C", 0.8333, 0.5, 0.4819], ["C", 0.0, 0.8333, 0.4819], ["C", 0.0, 0.3333, 0.4819], ["Si", 0.1667, 0.6667, 0.44], ["Si", 0.3333, 0.0, 0.44], ["Si", 0.1667, 0.1667, 0.44], ["Si", 0.3333, 0.5, 0.44], ["Si", 0.5, 0.8333, 0.44], ["Si", 0.5, 0.3333, 0.44], ["Si", 0.6667, 0.6667, 0.44], ["Si", 0.8333, 0.0, 0.44], ["Si", 0.6667, 0.1667, 0.44], ["Si", 0.8333, 0.5, 0.44], ["Si", 0.0, 0.8333, 0.44], ["Si", 0.0, 0.3333, 0.44], ["C", 1.0, 0.5, 0.4262], ["C", 0.1667, 0.8333, 0.4262], ["C", 0.0, 0.0, 0.4262], ["C", 0.1667, 0.3333, 0.4262], ["C", 0.3333, 0.6667, 0.4262], ["C", 0.3333, 0.1667, 0.4262], ["C", 0.5, 0.5, 0.4262], ["C", 0.6667, 0.8333, 0.4262], ["C", 0.5, 1.0, 0.4262], ["C", 0.6667, 0.3333, 0.4262], ["C", 0.8333, 0.6667, 0.4262], ["C", 0.8333, 0.1667, 0.4262], ["Si", 1.0, 0.5, 0.3842], ["Si", 0.1667, 0.8333, 0.3842], ["Si", 0.0, 0.0, 0.3842], ["Si", 0.1667, 0.3333, 0.3842], ["Si", 0.3333, 0.6667, 0.3842], ["Si", 0.3333, 0.1667, 0.3842], ["Si", 0.5, 0.5, 0.3842], ["Si", 0.6667, 0.8333, 0.3842], ["Si", 0.5, 1.0, 0.3842], ["Si", 0.6667, 0.3333, 0.3842], ["Si", 0.8333, 0.6667, 0.3842], ["Si", 0.8333, 0.1667, 0.3842], ["C", 0.1667, 0.6667, 0.3702], ["C", 0.3333, 0.0, 0.3702], ["C", 0.1667, 0.1667, 0.3702], ["C", 0.3333, 0.5, 0.3702], ["C", 0.5, 0.8333, 0.3702], ["C", 0.5, 0.3333, 0.3702], ["C", 0.6667, 0.6667, 0.3702], ["C", 0.8333, 0.0, 0.3702], ["C", 0.6667, 0.1667, 0.3702], ["C", 0.8333, 0.5, 0.3702], ["C", 0.0, 0.8333, 0.3702], ["C", 0.0, 0.3333, 0.3702], ["H", 0.1667, 0.6667, 0.3465], ["H", 0.3333, 0.0, 0.3465], ["H", 0.1667, 0.1667, 0.3465], ["H", 0.3333, 0.5, 0.3465], ["H", 0.5, 0.8333, 0.3465], ["H", 0.5, 0.3333, 0.3465], ["H", 0.6667, 0.6667, 0.3465], ["H", 0.8333, 0.0, 0.3465], ["H", 0.6667, 0.1667, 0.3465], ["H", 0.8333, 0.5, 0.3465], ["H", 0.0, 0.8333, 0.3465], ["H", 0.0, 0.3333, 0.3465], ["Si", 0.9965, 0.5017, 0.9993], ["Si", 0.1583, 0.831, 0.0002], ["Si", 0.006, 0.0044, 0.0003], ["Si", 0.1685, 0.3338, 0.9996], ["Si", 0.3243, 0.6684, 0.0004], ["Si", 0.3355, 0.1698, 0.9989], ["Si", 0.4971, 0.5081, 0.9994], ["Si", 0.6655, 0.8364, 0.0001], ["Si", 0.4972, 0.0018, 0.0008], ["Si", 0.6663, 0.3349, 0.9992], ["Si", 0.8265, 0.6679, 0.0], ["Si", 0.8342, 0.1679, 0.9985], ["C", 0.1601, 0.6668, 0.0146], ["C", 0.3294, 0.0003, 0.0134], ["C", 0.1702, 0.1696, 0.0141], ["C", 0.3299, 0.5028, 0.0137], ["C", 0.4972, 0.8343, 0.0136], ["C", 0.5003, 0.3384, 0.0125], ["C", 0.6628, 0.6699, 0.0143], ["C", 0.8351, 0.0027, 0.0129], ["C", 0.6675, 0.1685, 0.0132], ["C", 0.8305, 0.501, 0.0135], ["C", 0.9953, 0.834, 0.0142], ["C", 0.9997, 0.3344, 0.0125], ["Si", 0.1653, 0.6665, 0.056], ["Si", 0.3324, 0.0001, 0.0556], ["Si", 0.1676, 0.1672, 0.0559], ["Si", 0.3328, 0.5004, 0.0557], ["Si", 0.4995, 0.8333, 0.0557], ["Si", 0.5001, 0.3344, 0.0552], ["Si", 0.6659, 0.6671, 0.0559], ["Si", 0.8337, 0.0006, 0.0555], ["Si", 0.6673, 0.1673, 0.0555], ["Si", 0.8328, 0.5001, 0.0555], ["Si", 0.9991, 0.8334, 0.0559], ["Si", 0.9999, 0.3335, 0.0552], ["C", 0.1667, 0.5, 0.0696], ["C", 0.3333, 0.8333, 0.0696], ["C", 0.1667, 1.0, 0.0696], ["C", 0.3333, 0.3333, 0.0696], ["C", 0.5, 0.6667, 0.0696], ["C", 0.5, 0.1667, 0.0696], ["C", 0.6667, 0.5, 0.0696], ["C", 0.8333, 0.8333, 0.0696], ["C", 0.6667, 1.0, 0.0696], ["C", 0.8333, 0.3333, 0.0696], ["C", 0.0, 0.6667, 0.0696], ["C", 0.0, 0.1667, 0.0696], ["Si", 0.1667, 0.5, 0.1116], ["Si", 0.3333, 0.8333, 0.1116], ["Si", 0.1667, 1.0, 0.1116], ["Si", 0.3333, 0.3333, 0.1116], ["Si", 0.5, 0.6667, 0.1116], ["Si", 0.5, 0.1667, 0.1116], ["Si", 0.6667, 0.5, 0.1116], ["Si", 0.8333, 0.8333, 0.1116], ["Si", 0.6667, 1.0, 0.1116], ["Si", 0.8333, 0.3333, 0.1116], ["Si", 0.0, 0.6667, 0.1116], ["Si", 0.0, 0.1667, 0.1116], ["C", 0.1667, 0.6667, 0.1256], ["C", 0.3333, 0.0, 0.1256], ["C", 0.1667, 0.1667, 0.1256], ["C", 0.3333, 0.5, 0.1256], ["C", 0.5, 0.8333, 0.1256], ["C", 0.5, 0.3333, 0.1256], ["C", 0.6667, 0.6667, 0.1256], ["C", 0.8333, 0.0, 0.1256], ["C", 0.6667, 0.1667, 0.1256], ["C", 0.8333, 0.5, 0.1256], ["C", 0.0, 0.8333, 0.1256], ["C", 0.0, 0.3333, 0.1256], ["Si", 0.1667, 0.6667, 0.1675], ["Si", 0.3333, 0.0, 0.1675], ["Si", 0.1667, 0.1667, 0.1675], ["Si", 0.3333, 0.5, 0.1675], ["Si", 0.5, 0.8333, 0.1675], ["Si", 0.5, 0.3333, 0.1675], ["Si", 0.6667, 0.6667, 0.1675], ["Si", 0.8333, 0.0, 0.1675], ["Si", 0.6667, 0.1667, 0.1675], ["Si", 0.8333, 0.5, 0.1675], ["Si", 0.0, 0.8333, 0.1675], ["Si", 0.0, 0.3333, 0.1675], ["C", 1.0, 0.5, 0.1813], ["C", 0.1667, 0.8333, 0.1813], ["C", 0.0, 0.0, 0.1813], ["C", 0.1667, 0.3333, 0.1813], ["C", 0.3333, 0.6667, 0.1813], ["C", 0.3333, 0.1667, 0.1813], ["C", 0.5, 0.5, 0.1813], ["C", 0.6667, 0.8333, 0.1813], ["C", 0.5, 1.0, 0.1813], ["C", 0.6667, 0.3333, 0.1813], ["C", 0.8333, 0.6667, 0.1813], ["C", 0.8333, 0.1667, 0.1813], ["Si", 1.0, 0.5, 0.2233], ["Si", 0.1667, 0.8333, 0.2233], ["Si", 0.0, 0.0, 0.2233], ["Si", 0.1667, 0.3333, 0.2233], ["Si", 0.3333, 0.6667, 0.2233], ["Si", 0.3333, 0.1667, 0.2233], ["Si", 0.5, 0.5, 0.2233], ["Si", 0.6667, 0.8333, 0.2233], ["Si", 0.5, 1.0, 0.2233], ["Si", 0.6667, 0.3333, 0.2233], ["Si", 0.8333, 0.6667, 0.2233], ["Si", 0.8333, 0.1667, 0.2233], ["C", 0.1667, 0.6667, 0.2372], ["C", 0.3333, 0.0, 0.2372], ["C", 0.1667, 0.1667, 0.2372], ["C", 0.3333, 0.5, 0.2372], ["C", 0.5, 0.8333, 0.2372], ["C", 0.5, 0.3333, 0.2372], ["C", 0.6667, 0.6667, 0.2372], ["C", 0.8333, 0.0, 0.2372], ["C", 0.6667, 0.1667, 0.2372], ["C", 0.8333, 0.5, 0.2372], ["C", 0.0, 0.8333, 0.2372], ["C", 0.0, 0.3333, 0.2372], ["H", 0.1667, 0.6667, 0.261], ["H", 0.3333, 0.0, 0.261], ["H", 0.1667, 0.1667, 0.261], ["H", 0.3333, 0.5, 0.261], ["H", 0.5, 0.8333, 0.261], ["H", 0.5, 0.3333, 0.261], ["H", 0.6667, 0.6667, 0.261], ["H", 0.8333, 0.0, 0.261], ["H", 0.6667, 0.1667, 0.261], ["H", 0.8333, 0.5, 0.261], ["H", 0.0, 0.8333, 0.261], ["H", 0.0, 0.3333, 0.261], ["O", 0.1467, 0.1337, 0.7512], ["O", 0.1406, 0.8204, 0.9641], ["O", 0.5266, 0.9272, 0.9117], ["O", 0.2712, 0.5649, 0.9053], ["Y", 0.8397, 0.5088, 0.6767], ["Sc", 0.7527, 0.7167, 0.8773], ["O", 0.8124, 0.6637, 0.9644], ["Y", 0.7369, 0.8835, 0.8056], ["Y", 0.3928, 0.1985, 0.8685], ["O", 0.4652, 0.6169, 0.7325], ["O", 0.3253, 0.3608, 0.6962], ["Y", 0.4982, 0.3162, 0.6734], ["O", 0.4641, 0.1829, 0.8203], ["O", 0.7784, 0.205, 0.8545], ["O", 0.5569, 0.6804, 0.8919], ["O", 0.0051, 0.0073, 0.6434], ["O", 0.9525, 0.6729, 0.7545], ["O", 0.7567, 0.4252, 0.8183], ["Y", 0.162, 0.6235, 0.869], ["O", 0.6763, 0.3541, 0.643], ["Y", 0.6885, 0.6516, 0.7453], ["O", 0.4953, 0.527, 0.963], ["O", 0.2455, 0.0539, 0.9062], ["Y", 0.4706, 0.6225, 0.6809], ["O", 0.9369, 0.0986, 0.803], ["O", 0.6641, 0.3267, 0.9623], ["O", 0.5183, 0.0126, 0.6451], ["O", 0.5108, 0.435, 0.8552], ["O", 0.405, 0.9976, 0.7619], ["Y", 0.0961, 0.8956, 0.8721], ["O", 0.3177, 0.3672, 0.7968], ["Sc", 0.2031, 0.184, 0.9329], ["O", 0.8755, 0.1142, 0.6991], ["O", 0.6675, 0.3275, 0.7014], ["Sc", 0.3716, 0.4987, 0.8738], ["O", 0.9862, 0.4853, 0.6436], ["O", 0.7125, 0.6654, 0.7965], ["O", 0.3544, 0.0957, 0.7025], ["O", 0.1754, 0.3264, 0.9632], ["O", 0.905, 0.696, 0.8531], ["Y", 0.1679, 0.9288, 0.7414], ["Y", 0.1728, 0.1248, 0.6789], ["Y", 0.3187, 0.8754, 0.8072], ["O", 0.958, 0.4646, 0.8976], ["O", 0.9128, 0.8479, 0.9048], ["Y", 0.3113, 0.3769, 0.745], ["O", 0.3754, 0.6568, 0.8448], ["O", 0.7362, 0.1939, 0.7631], ["O", 0.1464, 0.3942, 0.8522], ["O", 0.7176, 0.8852, 0.7562], ["O", 0.168, 0.8389, 0.6444], ["O", 0.5403, 0.4014, 0.7563], ["Y", 0.969, 0.1723, 0.8593], ["O", 0.5661, 0.9413, 0.815], ["O", 0.3312, 0.1634, 0.6431], ["Y", 0.6747, 0.1851, 0.8109], ["O", 0.1064, 0.6289, 0.8209], ["Y", 0.5608, 0.4127, 0.9316], ["Y", 0.0798, 0.4079, 0.9305], ["O", 0.9884, 0.4675, 0.7029], ["Y", 0.5469, 0.4247, 0.8078], ["Y", 0.7728, 0.4118, 0.8692], ["O", 0.5054, 0.501, 0.645], ["Y", 0.5349, 0.8709, 0.8641], ["Y", 0.9276, 0.6589, 0.8048], ["Y", 0.857, 0.832, 0.6733], ["Y", 0.0048, 0.3238, 0.6718], ["O", 0.5266, 0.8685, 0.6965], ["O", 0.8348, 0.1631, 0.9611], ["Y", 0.473, 0.8298, 0.7449], ["O", 0.2437, 0.7778, 0.7199], ["O", 0.8503, 0.6721, 0.6433], ["Y", 0.09, 0.5783, 0.7423], ["O", 0.3024, 0.6941, 0.7766], ["O", 0.0091, 0.1788, 0.9096], ["O", 0.992, 0.5016, 0.9627], ["O", 0.3071, 0.6712, 0.9645], ["O", 0.495, 0.0088, 0.9646], ["O", 0.6778, 0.8458, 0.6466], ["O", 0.0279, 0.0196, 0.9638], ["Y", 0.907, 0.144, 0.7503], ["O", 0.164, 0.3154, 0.6444], ["Y", 0.3285, 0.8797, 0.6765], ["Y", 0.9471, 0.6458, 0.9316], ["Y", 0.4733, 0.7015, 0.935], ["Y", 0.8592, 0.9724, 0.9348], ["Y", 0.1594, 0.1247, 0.8015], ["O", 0.0376, 0.9203, 0.7025], ["Y", 0.6571, 0.1498, 0.9333], ["O", 0.3127, 0.8946, 0.8567], ["O", 0.8288, 0.1715, 0.6426], ["O", 0.354, 0.3416, 0.906], ["Y", 0.2175, 0.5041, 0.8068], ["O", 0.6992, 0.6333, 0.6967], ["O", 0.3424, 0.6764, 0.6477], ["Sc", 0.6858, 0.0176, 0.6709], ["O", 0.7617, 0.9006, 0.8557], ["O", 0.6673, 0.8428, 0.9633], ["O", 0.7425, 0.5496, 0.9036], ["O", 0.5817, 0.2483, 0.8992], ["Y", 0.5575, 0.2119, 0.7402], ["O", 0.1515, 0.1063, 0.8508], ["O", 0.1284, 0.9046, 0.7954], ["Y", 0.3082, 0.9218, 0.9318], ["O", 0.3431, 0.174, 0.9621], ["O", 0.1044, 0.3856, 0.7597], ["O", 0.1392, 0.759, 0.9038]]}, "structure_after_r2scan": {"lattice_angstrom": [[9.228, 5.328, 0.0], [-9.228, 5.328, 0.0], [0.0, 0.0, 45.11]], "sites_fractional": [["Si", 0.0001, 0.4951, 0.6083], ["Si", 0.1676, 0.8363, 0.6088], ["Si", 0.001, 0.0004, 0.6079], ["Si", 0.1708, 0.3328, 0.6074], ["Si", 0.3335, 0.6659, 0.6094], ["Si", 0.3357, 0.1655, 0.6064], ["Si", 0.5, 0.4987, 0.6077], ["Si", 0.6673, 0.8317, 0.608], ["Si", 0.5019, 0.0003, 0.6083], ["Si", 0.6692, 0.336, 0.6071], ["Si", 0.8378, 0.6654, 0.608], ["Si", 0.8325, 0.1663, 0.6064], ["C", 0.1669, 0.6666, 0.5956], ["C", 0.3356, 0.9987, 0.5937], ["C", 0.168, 0.1651, 0.5935], ["C", 0.3352, 0.5018, 0.594], ["C", 0.5009, 0.8324, 0.5947], ["C", 0.5014, 0.334, 0.5934], ["C", 0.669, 0.6661, 0.5948], ["C", 0.833, 0.9986, 0.5941], ["C", 0.6664, 0.1672, 0.5938], ["C", 0.8365, 0.5, 0.5935], ["C", 0.0011, 0.834, 0.594], ["C", 0.0017, 0.3311, 0.5935], ["Si", 0.1666, 0.6666, 0.5526], ["Si", 0.3338, 0.9994, 0.5519], ["Si", 0.1665, 0.1661, 0.5517], ["Si", 0.3336, 0.5006, 0.5521], ["Si", 0.4999, 0.8328, 0.5523], ["Si", 0.5002, 0.3336, 0.5517], ["Si", 0.667, 0.6666, 0.5522], ["Si", 0.8332, 0.9994, 0.5519], ["Si", 0.6662, 0.1667, 0.5518], ["Si", 0.8341, 0.5002, 0.5518], ["Si", 0.0003, 0.8334, 0.552], ["Si", 0.0002, 0.333, 0.5518], ["C", 0.1667, 0.5, 0.5378], ["C", 0.3333, 0.8333, 0.5378], ["C", 0.1667, 1.0, 0.5378], ["C", 0.3333, 0.3333, 0.5378], ["C", 0.5, 0.6667, 0.5378], ["C", 0.5, 0.1667, 0.5378], ["C", 0.6667, 0.5, 0.5378], ["C", 0.8333, 0.8333, 0.5378], ["C", 0.6667, 1.0, 0.5378], ["C", 0.8333, 0.3333, 0.5378], ["C", 0.0, 0.6667, 0.5378], ["C", 0.0, 0.1667, 0.5378], ["Si", 0.1667, 0.5, 0.4959], ["Si", 0.3333, 0.8333, 0.4959], ["Si", 0.1667, 1.0, 0.4959], ["Si", 0.3333, 0.3333, 0.4959], ["Si", 0.5, 0.6667, 0.4959], ["Si", 0.5, 0.1667, 0.4959], ["Si", 0.6667, 0.5, 0.4959], ["Si", 0.8333, 0.8333, 0.4959], ["Si", 0.6667, 1.0, 0.4959], ["Si", 0.8333, 0.3333, 0.4959], ["Si", 0.0, 0.6667, 0.4959], ["Si", 0.0, 0.1667, 0.4959], ["C", 0.1667, 0.6667, 0.4819], ["C", 0.3333, 0.0, 0.4819], ["C", 0.1667, 0.1667, 0.4819], ["C", 0.3333, 0.5, 0.4819], ["C", 0.5, 0.8333, 0.4819], ["C", 0.5, 0.3333, 0.4819], ["C", 0.6667, 0.6667, 0.4819], ["C", 0.8333, 0.0, 0.4819], ["C", 0.6667, 0.1667, 0.4819], ["C", 0.8333, 0.5, 0.4819], ["C", 0.0, 0.8333, 0.4819], ["C", 0.0, 0.3333, 0.4819], ["Si", 0.1667, 0.6667, 0.44], ["Si", 0.3333, 0.0, 0.44], ["Si", 0.1667, 0.1667, 0.44], ["Si", 0.3333, 0.5, 0.44], ["Si", 0.5, 0.8333, 0.44], ["Si", 0.5, 0.3333, 0.44], ["Si", 0.6667, 0.6667, 0.44], ["Si", 0.8333, 0.0, 0.44], ["Si", 0.6667, 0.1667, 0.44], ["Si", 0.8333, 0.5, 0.44], ["Si", 0.0, 0.8333, 0.44], ["Si", 0.0, 0.3333, 0.44], ["C", 1.0, 0.5, 0.4262], ["C", 0.1667, 0.8333, 0.4262], ["C", 0.0, 0.0, 0.4262], ["C", 0.1667, 0.3333, 0.4262], ["C", 0.3333, 0.6667, 0.4262], ["C", 0.3333, 0.1667, 0.4262], ["C", 0.5, 0.5, 0.4262], ["C", 0.6667, 0.8333, 0.4262], ["C", 0.5, 1.0, 0.4262], ["C", 0.6667, 0.3333, 0.4262], ["C", 0.8333, 0.6667, 0.4262], ["C", 0.8333, 0.1667, 0.4262], ["Si", 1.0, 0.5, 0.3842], ["Si", 0.1667, 0.8333, 0.3842], ["Si", 0.0, 0.0, 0.3842], ["Si", 0.1667, 0.3333, 0.3842], ["Si", 0.3333, 0.6667, 0.3842], ["Si", 0.3333, 0.1667, 0.3842], ["Si", 0.5, 0.5, 0.3842], ["Si", 0.6667, 0.8333, 0.3842], ["Si", 0.5, 1.0, 0.3842], ["Si", 0.6667, 0.3333, 0.3842], ["Si", 0.8333, 0.6667, 0.3842], ["Si", 0.8333, 0.1667, 0.3842], ["C", 0.1667, 0.6667, 0.3702], ["C", 0.3333, 0.0, 0.3702], ["C", 0.1667, 0.1667, 0.3702], ["C", 0.3333, 0.5, 0.3702], ["C", 0.5, 0.8333, 0.3702], ["C", 0.5, 0.3333, 0.3702], ["C", 0.6667, 0.6667, 0.3702], ["C", 0.8333, 0.0, 0.3702], ["C", 0.6667, 0.1667, 0.3702], ["C", 0.8333, 0.5, 0.3702], ["C", 0.0, 0.8333, 0.3702], ["C", 0.0, 0.3333, 0.3702], ["H", 0.1667, 0.6667, 0.3465], ["H", 0.3333, 0.0, 0.3465], ["H", 0.1667, 0.1667, 0.3465], ["H", 0.3333, 0.5, 0.3465], ["H", 0.5, 0.8333, 0.3465], ["H", 0.5, 0.3333, 0.3465], ["H", 0.6667, 0.6667, 0.3465], ["H", 0.8333, 0.0, 0.3465], ["H", 0.6667, 0.1667, 0.3465], ["H", 0.8333, 0.5, 0.3465], ["H", 0.0, 0.8333, 0.3465], ["H", 0.0, 0.3333, 0.3465], ["Si", 0.9991, 0.4982, 0.9992], ["Si", 0.1577, 0.8285, 0.0004], ["Si", 0.0055, 0.0019, 0.0015], ["Si", 0.1685, 0.3306, 0.9991], ["Si", 0.3266, 0.67, 0.0002], ["Si", 0.3338, 0.1669, 0.9993], ["Si", 0.4991, 0.5015, 0.9994], ["Si", 0.6598, 0.8313, 0.0], ["Si", 0.4944, 0.9996, 0.0003], ["Si", 0.6683, 0.3319, 0.9984], ["Si", 0.8303, 0.6722, 0.9998], ["Si", 0.8333, 0.1649, 0.9984], ["C", 0.1611, 0.6644, 0.0145], ["C", 0.3283, 0.9982, 0.0136], ["C", 0.1697, 0.1682, 0.0145], ["C", 0.3318, 0.5018, 0.0127], ["C", 0.4964, 0.8342, 0.014], ["C", 0.5015, 0.3342, 0.0126], ["C", 0.6628, 0.6669, 0.014], ["C", 0.8325, 0.9984, 0.0126], ["C", 0.6664, 0.1654, 0.0129], ["C", 0.8323, 0.5017, 0.0122], ["C", 0.9967, 0.8332, 0.0151], ["C", 0.9997, 0.3312, 0.0127], ["Si", 0.1654, 0.6659, 0.0559], ["Si", 0.3321, 0.9996, 0.0556], ["Si", 0.1676, 0.1671, 0.056], ["Si", 0.3329, 0.5003, 0.0553], ["Si", 0.4993, 0.8334, 0.0558], ["Si", 0.5005, 0.3335, 0.0552], ["Si", 0.6659, 0.6666, 0.0558], ["Si", 0.8329, 0.9996, 0.0554], ["Si", 0.6669, 0.1665, 0.0553], ["Si", 0.8331, 0.5004, 0.0551], ["Si", 0.9994, 0.8331, 0.0562], ["Si", 1.0, 0.3328, 0.0552], ["C", 0.1667, 0.5, 0.0696], ["C", 0.3333, 0.8333, 0.0696], ["C", 0.1667, 1.0, 0.0696], ["C", 0.3333, 0.3333, 0.0696], ["C", 0.5, 0.6667, 0.0696], ["C", 0.5, 0.1667, 0.0696], ["C", 0.6667, 0.5, 0.0696], ["C", 0.8333, 0.8333, 0.0696], ["C", 0.6667, 1.0, 0.0696], ["C", 0.8333, 0.3333, 0.0696], ["C", 0.0, 0.6667, 0.0696], ["C", 0.0, 0.1667, 0.0696], ["Si", 0.1667, 0.5, 0.1116], ["Si", 0.3333, 0.8333, 0.1116], ["Si", 0.1667, 1.0, 0.1116], ["Si", 0.3333, 0.3333, 0.1116], ["Si", 0.5, 0.6667, 0.1116], ["Si", 0.5, 0.1667, 0.1116], ["Si", 0.6667, 0.5, 0.1116], ["Si", 0.8333, 0.8333, 0.1116], ["Si", 0.6667, 1.0, 0.1116], ["Si", 0.8333, 0.3333, 0.1116], ["Si", 0.0, 0.6667, 0.1116], ["Si", 0.0, 0.1667, 0.1116], ["C", 0.1667, 0.6667, 0.1256], ["C", 0.3333, 0.0, 0.1256], ["C", 0.1667, 0.1667, 0.1256], ["C", 0.3333, 0.5, 0.1256], ["C", 0.5, 0.8333, 0.1256], ["C", 0.5, 0.3333, 0.1256], ["C", 0.6667, 0.6667, 0.1256], ["C", 0.8333, 0.0, 0.1256], ["C", 0.6667, 0.1667, 0.1256], ["C", 0.8333, 0.5, 0.1256], ["C", 0.0, 0.8333, 0.1256], ["C", 0.0, 0.3333, 0.1256], ["Si", 0.1667, 0.6667, 0.1675], ["Si", 0.3333, 0.0, 0.1675], ["Si", 0.1667, 0.1667, 0.1675], ["Si", 0.3333, 0.5, 0.1675], ["Si", 0.5, 0.8333, 0.1675], ["Si", 0.5, 0.3333, 0.1675], ["Si", 0.6667, 0.6667, 0.1675], ["Si", 0.8333, 0.0, 0.1675], ["Si", 0.6667, 0.1667, 0.1675], ["Si", 0.8333, 0.5, 0.1675], ["Si", 0.0, 0.8333, 0.1675], ["Si", 0.0, 0.3333, 0.1675], ["C", 1.0, 0.5, 0.1813], ["C", 0.1667, 0.8333, 0.1813], ["C", 0.0, 0.0, 0.1813], ["C", 0.1667, 0.3333, 0.1813], ["C", 0.3333, 0.6667, 0.1813], ["C", 0.3333, 0.1667, 0.1813], ["C", 0.5, 0.5, 0.1813], ["C", 0.6667, 0.8333, 0.1813], ["C", 0.5, 1.0, 0.1813], ["C", 0.6667, 0.3333, 0.1813], ["C", 0.8333, 0.6667, 0.1813], ["C", 0.8333, 0.1667, 0.1813], ["Si", 1.0, 0.5, 0.2233], ["Si", 0.1667, 0.8333, 0.2233], ["Si", 0.0, 0.0, 0.2233], ["Si", 0.1667, 0.3333, 0.2233], ["Si", 0.3333, 0.6667, 0.2233], ["Si", 0.3333, 0.1667, 0.2233], ["Si", 0.5, 0.5, 0.2233], ["Si", 0.6667, 0.8333, 0.2233], ["Si", 0.5, 1.0, 0.2233], ["Si", 0.6667, 0.3333, 0.2233], ["Si", 0.8333, 0.6667, 0.2233], ["Si", 0.8333, 0.1667, 0.2233], ["C", 0.1667, 0.6667, 0.2372], ["C", 0.3333, 0.0, 0.2372], ["C", 0.1667, 0.1667, 0.2372], ["C", 0.3333, 0.5, 0.2372], ["C", 0.5, 0.8333, 0.2372], ["C", 0.5, 0.3333, 0.2372], ["C", 0.6667, 0.6667, 0.2372], ["C", 0.8333, 0.0, 0.2372], ["C", 0.6667, 0.1667, 0.2372], ["C", 0.8333, 0.5, 0.2372], ["C", 0.0, 0.8333, 0.2372], ["C", 0.0, 0.3333, 0.2372], ["H", 0.1667, 0.6667, 0.261], ["H", 0.3333, 0.0, 0.261], ["H", 0.1667, 0.1667, 0.261], ["H", 0.3333, 0.5, 0.261], ["H", 0.5, 0.8333, 0.261], ["H", 0.5, 0.3333, 0.261], ["H", 0.6667, 0.6667, 0.261], ["H", 0.8333, 0.0, 0.261], ["H", 0.6667, 0.1667, 0.261], ["H", 0.8333, 0.5, 0.261], ["H", 0.0, 0.8333, 0.261], ["H", 0.0, 0.3333, 0.261], ["O", 0.1278, 0.0711, 0.7527], ["O", 0.1366, 0.8133, 0.9647], ["O", 0.5099, 0.8803, 0.9115], ["O", 0.2444, 0.5126, 0.9064], ["Y", 0.8428, 0.4885, 0.6762], ["Sc", 0.7233, 0.656, 0.8762], ["O", 0.8281, 0.6926, 0.9637], ["Y", 0.7116, 0.8266, 0.8051], ["Y", 0.365, 0.1479, 0.8695], ["O", 0.4283, 0.5637, 0.7302], ["O", 0.2844, 0.2821, 0.697], ["Y", 0.4958, 0.3219, 0.6731], ["O", 0.4425, 0.1318, 0.8227], ["O", 0.7504, 0.148, 0.8541], ["O", 0.5311, 0.6319, 0.8912], ["O", 0.9977, 0.9991, 0.6447], ["O", 0.9598, 0.6283, 0.7556], ["O", 0.731, 0.3675, 0.8168], ["Y", 0.1304, 0.5632, 0.87], ["O", 0.6722, 0.3473, 0.6434], ["Y", 0.6414, 0.5934, 0.7439], ["O", 0.501, 0.507, 0.9625], ["O", 0.2231, 1.0, 0.9075], ["Y", 0.4643, 0.6172, 0.6793], ["O", 0.9104, 0.0395, 0.802], ["O", 0.6723, 0.3228, 0.9615], ["O", 0.5094, 0.9962, 0.6452], ["O", 0.493, 0.3897, 0.8553], ["O", 0.3776, 0.944, 0.7637], ["Y", 0.0723, 0.8381, 0.8724], ["O", 0.2903, 0.3086, 0.7975], ["Sc", 0.1806, 0.1363, 0.9329], ["O", 0.8547, 0.0609, 0.6987], ["O", 0.6548, 0.3193, 0.7031], ["Sc", 0.3448, 0.4472, 0.874], ["O", 0.9896, 0.4728, 0.6444], ["O", 0.6874, 0.6085, 0.7949], ["O", 0.3528, 0.0407, 0.7029], ["O", 0.1736, 0.3167, 0.9628], ["O", 0.8775, 0.6306, 0.8534], ["Y", 0.1449, 0.8663, 0.7428], ["Y", 0.1791, 0.0586, 0.6773], ["Y", 0.2893, 0.8096, 0.8084], ["O", 0.9207, 0.4023, 0.8979], ["O", 0.8874, 0.7875, 0.9033], ["Y", 0.2777, 0.3123, 0.7448], ["O", 0.347, 0.6006, 0.8446], ["O", 0.7032, 0.1313, 0.7616], ["O", 0.1196, 0.3369, 0.8534], ["O", 0.6873, 0.8272, 0.7558], ["O", 0.1743, 0.854, 0.645], ["O", 0.5058, 0.345, 0.756], ["Y", 0.9408, 0.1126, 0.8609], ["O", 0.5397, 0.8835, 0.8149], ["O", 0.3419, 0.1645, 0.6426], ["Y", 0.6449, 0.1268, 0.8102], ["O", 0.0782, 0.5668, 0.8213], ["Y", 0.5256, 0.3544, 0.9324], ["Y", 0.0378, 0.347, 0.9318], ["O", 0.973, 0.4184, 0.7024], ["Y", 0.5211, 0.3685, 0.8076], ["Y", 0.7412, 0.3572, 0.8686], ["O", 0.4979, 0.4955, 0.6443], ["Y", 0.5118, 0.8156, 0.8642], ["Y", 0.9032, 0.601, 0.8043], ["Y", 0.8423, 0.818, 0.6755], ["Y", 0.0064, 0.284, 0.6721], ["O", 0.5209, 0.8434, 0.6971], ["O", 0.8345, 0.1606, 0.9612], ["Y", 0.4494, 0.7867, 0.7455], ["O", 0.2345, 0.7254, 0.7193], ["O", 0.847, 0.664, 0.6445], ["Y", 0.0802, 0.5243, 0.7417], ["O", 0.281, 0.6367, 0.7773], ["O", 0.9784, 0.1165, 0.9107], ["O", 0.9969, 0.4886, 0.9626], ["O", 0.3176, 0.6857, 0.9641], ["O", 0.4833, 0.0015, 0.9638], ["O", 0.6695, 0.8329, 0.646], ["O", 0.0252, 0.0095, 0.9652], ["Y", 0.878, 0.0876, 0.7499], ["O", 0.1765, 0.3314, 0.6432], ["Y", 0.3194, 0.8399, 0.6761], ["Y", 0.912, 0.5952, 0.932], ["Y", 0.4528, 0.652, 0.9349], ["Y", 0.845, 0.8985, 0.9378], ["Y", 0.1329, 0.0661, 0.8022], ["O", 0.0251, 0.8587, 0.7019], ["Y", 0.6462, 0.1059, 0.9319], ["O", 0.2826, 0.8286, 0.8579], ["O", 0.823, 0.1592, 0.6431], ["O", 0.3262, 0.2896, 0.9047], ["Y", 0.1902, 0.4446, 0.8076], ["O", 0.6709, 0.6117, 0.6958], ["O", 0.3396, 0.6714, 0.6464], ["Sc", 0.6738, 0.9995, 0.6699], ["O", 0.7378, 0.8425, 0.8546], ["O", 0.6474, 0.8266, 0.9631], ["O", 0.7107, 0.4963, 0.9044], ["O", 0.556, 0.1973, 0.8995], ["Y", 0.5329, 0.1639, 0.7373], ["O", 0.1244, 0.0506, 0.8519], ["O", 0.1005, 0.8451, 0.7991], ["Y", 0.2908, 0.8571, 0.9316], ["O", 0.3397, 0.1741, 0.9625], ["O", 0.0757, 0.3232, 0.7597], ["O", 0.1053, 0.698, 0.9049]]}, "definitions": "The barrier for holes is the channel's valence edge less the insulator's, and that for electrons is the insulator's conduction edge less the channel's. By our own rule, the glass's valence edge passes over one filled level for every 20 anions, which in oxides usually puts it 0.2 to 0.7 eV under the highest, and with nitrogen can put it further. Its conduction edge passes over up to as many empty levels that are spread over fewer than ten atoms.", "run_times": ["r²SCAN and HSE06 on the channel's crystal (8 atoms): 8 s on 16 vCPUs (Intel Xeon).", "melt, quench and vibrations of the glass with PET-MAD, 6 runs (100 atoms): 819 to 1,998 s each on 4 vCPUs (AMD EPYC, Intel Xeon).", "r²SCAN relaxation of the glass in the DFT code, 6 runs (100 atoms): 170 to 833 s each on 16 vCPUs (AMD EPYC, Intel Xeon).", "levels of the glass in the DFT code, once with HSE06 and twice with dielectric-dependent PBE0, 6 runs (100 atoms): 193 to 390 s each on 16 vCPUs (AMD EPYC).", "melt and quench of the insulator on the channel with PET-MAD, 10 runs (275 atoms): 743 to 4,496 s each on 16 vCPUs (AMD EPYC, Intel Xeon).", "r²SCAN relaxation of the stack in the DFT code, 10 runs (371 atoms): 189 to 1,110 s each on 16 vCPUs (AMD EPYC, Intel Xeon)."]}